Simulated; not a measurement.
{"material": "amorphous C₅₅Si₃₃N₁₂ at 2.682 g/cm³", "family": "covalent amorphous films", "design": {"base": "C", "second": "Si", "second_percent": 33, "third": "N", "third_percent": 12, "fourth": null, "fourth_percent": 0, "packing": 94}, "nominal_atomic_percent": {"C": 55.0, "N": 12.0, "Si": 33.0}, "method": "One cell of this glass, which learned potentials quenched from the melt and DFT then relaxed. One cell's values scatter about the glass's. Springs hindered gas molecules from forming while it was hot, and where there is Si they also hinder any O from bonding to C or H. The density is an input. So fast a quench leaves far more dangling bonds than a real film has, and the composition may really crystallise or unmix. VASP then calculated the cells in r²SCAN+rVV10 at one k-point, without spin. A cell counts as relaxed if no force is over 0.15 eV/Å. A learned potential proposes how the ions follow a strain or a field, and directions in which it slides are pinned. That can leave one cell's modulus a fifth too high. The moduli are Voigt's averages, an upper bound. Neighbours are counted within 0.4 Å of the sum of their covalent radii but not across four-membered rings, and their means are over the atoms other than hydrogen. The mean bond length averages each kind of bond's median, and leaves out bonds to hydrogen. The formation energy is from the elements' crystals and molecules, whose runs had their own cutoff and k-meshes, with no correction. The electrons' responses are plain r²SCAN's. The spectrum is of independent electrons on a finer mesh, with the empty bands raised by HSE06's shift. The index is at 633 nm, from ε∞ in a finite field, with that spectrum's dispersion. A defect's absorption can pull a cell's index below √ε∞.", "check_against_measurements": {"summary": "Against measurements on deposited films, at their measured densities, this method's mean error, and its root-mean-square error in a change, were: Young's modulus 15% high and 31% (9 cases, and 4 with no value); index 31% high and 76% (10 cases, and 7 with no value); dielectric constant κ 4% low and 23% (13 cases, and 1 with no value). Over amorphous materials of all sorts, they were 1% high and 2% for 50 bond lengths, and 1% high and 13% for 53 coordination numbers. The index did no better than predicting no change. No formation energy or thermal conductivity was compared.", "properties": {"Young's modulus": {"bar": "missed, with an error in a change of 31%, against a bar of 22% and 143% for predicting no change", "least_change_taken_as_resolved": "37%"}, "dielectric constant κ": {"bar": "missed, with an error in a change of 23%, against a bar of 15% and 40% for predicting no change", "least_change_taken_as_resolved": "27%"}, "mean bond length": {"bar": "missed, with an error in a change of 2.7% among films, against a bar of 2% and 22% for predicting no change", "least_change_taken_as_resolved": "4%"}, "mean coordination number": {"bar": "missed, with an error in a change of 13% (15% among films), against a bar of 10% and 69% for predicting no change", "least_change_taken_as_resolved": "17%"}}, "failed": {"refractive index": "an error in a change of 76%, against a bar of 3.5% and 18% for predicting no change"}}, "atoms_in_the_cell": {"C": 55, "N": 12, "Si": 33}, "density_g_per_cm3": 2.682, "youngs_modulus_gpa": 268.004, "mean_coordination": 3.52, "mean_bond_length_angstrom": 1.773, "formation_energy_ev_per_atom": 0.187, "pressure_gpa": -7.989, "bulk_modulus_gpa": 150.809, "shear_modulus_gpa": 111.314, "hse06_gap_between_levels_at_gamma_ev": 0.463, "failures": ["It gave no response to a field. Its gap in r²SCAN is under 0.25 eV, which is too narrow for a finite field."], "structure_from_the_learned_potential": {"cubic_cell_side_angstrom": 10.282, "positions_angstrom": {"C": [[9.974, 10.229, 7.171], [8.731, 9.111, 2.94], [7.902, 4.763, 6.442], [9.723, 8.17, 2.954], [5.111, 7.735, 8.547], [4.205, 10.093, 10.084], [6.847, 5.849, 6.515], [2.934, 4.73, 1.799], [7.902, 8.541, 6.183], [0.342, 5.07, 3.337], [3.045, 5.55, 9.559], [9.028, 2.731, 7.404], [2.041, 3.495, 7.317], [0.445, 6.686, 0.627], [0.511, 3.598, 2.857], [4.336, 2.649, 9.319], [7.901, 3.727, 7.406], [6.102, 4.893, 8.849], [7.349, 1.473, 9.691], [8.347, 1.633, 4.976], [3.943, 2.253, 2.145], [9.995, 2.536, 0.111], [3.179, 8.069, 1.677], [4.605, 7.45, 1.286], [7.064, 2.287, 4.581], [5.072, 7.784, 5.585], [5.72, 2.452, 5.07], [6.847, 0.596, 0.403], [0.11, 1.096, 6.464], [6.965, 3.706, 8.488], [5.465, 3.058, 0.03], [5.334, 2.364, 1.527], [5.815, 4.624, 0.091], [3.536, 0.849, 2.721], [9.158, 1.876, 6.146], [6.004, 1.028, 1.528], [2.713, 7.724, 3.16], [6.673, 2.668, 9.457], [5.908, 0.152, 2.621], [1.705, 2.86, 2.857], [0.02, 3.907, 9.922], [7.228, 9.05, 7.28], [5.031, 4.703, 7.789], [3.11, 6.47, 6.732], [9.769, 10.112, 8.633], [0.719, 7.977, 5.437], [5.376, 5.329, 6.454], [8.876, 4.842, 5.393], [0.249, 5.874, 7.852], [5.581, 7.613, 2.534], [2.957, 3.266, 2.246], [4.701, 0.092, 3.538], [9.739, 4.981, 4.513], [4.414, 6.585, 6.183], [7.093, 9.43, 0.289]], "N": [[7.982, 6.082, 1.933], [2.269, 0.798, 8.231], [8.15, 7.249, 9.086], [0.759, 0.125, 3.821], [9.067, 4.815, 10.024], [3.314, 4.69, 4.596], [7.978, 3.362, 1.884], [2.039, 8.226, 9.012], [6.002, 4.703, 3.458], [1.435, 9.816, 0.605], [2.833, 1.414, 5.366], [4.714, 0.272, 7.077]], "Si": [[5.25, 8.658, 10.161], [1.852, 1.688, 6.804], [6.646, 3.145, 2.919], [4.276, 5.612, 0.717], [0.338, 4.056, 8.007], [9.514, 2.516, 1.932], [9.676, 6.463, 2.192], [2.377, 4.811, 6.036], [4.549, 1.037, 5.453], [6.702, 6.593, 8.309], [9.351, 0.613, 3.482], [3.103, 9.993, 1.207], [3.985, 0.903, 8.687], [4.423, 8.382, 3.855], [5.392, 8.952, 7.137], [3.242, 7.072, 8.497], [1.378, 9.897, 9.131], [2.063, 1.246, 3.776], [1.557, 5.116, 0.378], [7.728, 4.714, 0.85], [6.928, 7.241, 5.27], [1.697, 8.048, 0.459], [9.131, 1.606, 9.082], [5.007, 4.241, 4.816], [3.457, 4.031, 8.507], [8.134, 9.008, 9.009], [1.058, 8.636, 3.803], [6.971, 8.969, 2.169], [2.401, 5.646, 3.37], [9.649, 8.82, 6.098], [6.724, 6.274, 3.149], [9.601, 6.331, 9.342], [1.153, 6.622, 6.475]]}}, "structure_relaxed_by_dft": {"cubic_cell_side_angstrom": 10.282, "positions_angstrom": {"C": [[9.938, 0.084, 7.025], [8.738, 9.119, 2.938], [7.92, 4.753, 6.445], [9.735, 8.172, 2.954], [5.108, 7.729, 8.562], [4.2, 10.092, 10.096], [6.854, 5.832, 6.521], [2.946, 4.741, 1.83], [7.867, 8.516, 6.21], [0.368, 5.098, 3.324], [3.032, 5.569, 9.587], [8.927, 2.636, 7.389], [2.081, 3.546, 7.342], [0.432, 6.679, 0.629], [0.511, 3.587, 2.853], [4.3, 2.65, 9.355], [7.898, 3.706, 7.397], [6.107, 4.883, 8.869], [7.358, 1.459, 9.687], [8.321, 1.601, 4.916], [3.946, 2.267, 2.165], [10.035, 2.489, 0.09], [3.163, 8.078, 1.678], [4.601, 7.462, 1.295], [7.046, 2.205, 4.532], [5.067, 7.771, 5.601], [5.721, 2.453, 5.129], [6.853, 0.595, 0.407], [0.176, 1.242, 6.441], [6.97, 3.684, 8.495], [5.466, 3.051, 0.034], [5.341, 2.364, 1.518], [5.811, 4.615, 0.102], [3.545, 0.857, 2.719], [9.108, 1.821, 6.14], [5.973, 1.009, 1.493], [2.708, 7.733, 3.18], [6.686, 2.658, 9.455], [5.889, 0.127, 2.592], [1.709, 2.856, 2.87], [0.043, 3.889, 9.923], [7.197, 9.045, 7.289], [5.02, 4.739, 7.813], [3.116, 6.475, 6.759], [9.8, 10.096, 8.515], [0.707, 8.043, 5.487], [5.367, 5.327, 6.478], [8.911, 4.825, 5.4], [0.248, 5.911, 7.853], [5.58, 7.582, 2.545], [2.978, 3.291, 2.294], [4.692, 0.081, 3.505], [9.772, 4.976, 4.513], [4.417, 6.57, 6.217], [7.103, 9.426, 0.278]], "N": [[7.997, 6.059, 1.946], [2.287, 0.797, 8.226], [8.141, 7.264, 9.085], [0.768, 0.137, 3.81], [9.055, 4.8, 9.988], [3.312, 4.678, 4.613], [7.993, 3.333, 1.856], [2.032, 8.223, 9.006], [6.029, 4.663, 3.467], [1.406, 9.809, 0.579], [2.835, 1.444, 5.378], [4.715, 0.261, 7.085]], "Si": [[5.258, 8.653, 10.171], [1.884, 1.767, 6.839], [6.654, 3.101, 2.879], [4.271, 5.613, 0.738], [0.4, 4.117, 8.038], [9.534, 2.498, 1.906], [9.69, 6.464, 2.205], [2.4, 4.847, 6.063], [4.552, 1.061, 5.475], [6.707, 6.587, 8.319], [9.365, 0.636, 3.424], [3.067, 9.99, 1.21], [3.989, 0.906, 8.69], [4.417, 8.372, 3.86], [5.354, 8.935, 7.146], [3.238, 7.073, 8.508], [1.376, 9.897, 9.1], [2.072, 1.258, 3.779], [1.552, 5.101, 0.412], [7.745, 4.704, 0.846], [6.9, 7.221, 5.273], [1.676, 8.037, 0.459], [9.125, 1.594, 9.058], [5.018, 4.193, 4.804], [3.452, 4.059, 8.559], [8.144, 9.029, 8.985], [1.069, 8.644, 3.831], [6.989, 8.944, 2.181], [2.377, 5.659, 3.391], [9.596, 8.864, 6.075], [6.722, 6.248, 3.137], [9.595, 6.335, 9.352], [1.157, 6.655, 6.469]]}}, "run_times": ["melt and quenches on learned NEPs in LAMMPS, and an anneal on PET-MAD-S 1.6, 6 runs (100 atoms): 4,897 to 5,192 s each on 4 vCPUs (AMD EPYC).", "r²SCAN+rVV10 relaxation in VASP, 6 runs (100 atoms): 360 to 517 s each on 16 vCPUs (AMD EPYC, Intel Xeon).", "r²SCAN response to a field in VASP (100 atoms): 1,943 s on 16 vCPUs (AMD EPYC).", "r²SCAN+rVV10 force constants in VASP (100 atoms): 588 s on 16 vCPUs (AMD EPYC).", "r²SCAN+rVV10 elastic constants in VASP, 6 runs (100 atoms): 465 to 912 s each on 16 vCPUs (AMD EPYC, Intel Xeon).", "HSE06 levels in VASP, 4 runs (100 atoms): 61 to 324 s each on 16 vCPUs (Intel Xeon).", "r²SCAN optical spectrum in VASP, 4 runs (100 atoms): 327 to 409 s each on 16 vCPUs (AMD EPYC, Intel Xeon).", "r²SCAN response to a field in VASP, with no result, 3 runs: 62 to 73 s each on 16 vCPUs (AMD EPYC)."]}